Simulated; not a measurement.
{"formula": "BaCO3", "space_group": "Pnma", "property": "relaxed structure and ground state", "method": {"name": "PBE", "program": "dft", "in_general": "The crystal is relaxed with density functional theory in a plane-wave PAW code, using PBE, a GGA functional, with spin. DFT starts from a learned potential's guess (PET-MAD or PET-OMat) where that lies near the starting structure, and from the starting structure too where the guess goes far. A few collinear magnetic orders are tried wherever a moment survives, and the relaxation keeps the starting symmetry unless such an order lowers it. All this is at 0 K, for perfectly ordered crystals, without zero-point energy, spin–orbit coupling, a Hubbard U or long-range dispersion forces."}, "structure": {"cell": {"a": 6.578, "b": 5.351, "c": 8.956}, "sites": [["Ba", "4c", 0.2459, 0.25, 0.0837], ["C", "4c", 0.0781, 0.25, 0.7435], ["O", "4c", 0.0852, 0.25, 0.5986], ["O", "8d", 0.0785, 0.0398, 0.8161]], "relaxed_in": "PBE", "starting_structure": "a measured one from the Crystallography Open Database", "before_relaxation": {"space_group": "Pnma", "cell": {"a": 6.434, "b": 5.315, "c": 8.904}, "sites": [["Ba", "4c", 0.2456, 0.25, 0.0836], ["C", "4c", 0.0783, 0.25, 0.7444], ["O", "4c", 0.0894, 0.25, 0.5989], ["O", "8d", 0.082, 0.0399, 0.8168]]}}, "values": {"volume_Å3_per_atom": 15.76, "density_g_per_cm3": 4.16, "formation_energy_eV_per_atom": -2.287, "band_gap_eV": 4.47, "least_direct_gap_eV": 4.47, "magnetic_order": "none"}, "measured": ["Measured at an unlisted temperature: a = 6.434 Å, b = 5.315 Å and c = 8.904 Å (Antao and Hassan, The Canadian Mineralogist, 2009; COD 9013804). The relaxed volume is 3.5% larger. In the measured cell, the relaxed fractional coordinates put every atom within 0.03 Å of its measured place."], "notes_on_the_results": {"notes": ["Relaxed BaCO₃: space group Pnma, 20 atoms in the primitive cell, 15.76 Å³ per atom, 4.16 g/cm³", "Neighbours: Ba has 9 O at 2.77 to 2.90 Å. C has 3 O at 1.30 Å. O1 has 1 C at 1.30 Å and 3 Ba (1 at 2.77 and 2 at 2.90 Å). O2 has 1 C at 1.30 Å and 3 Ba (1 at 2.79, 1 at 2.84 and 1 at 2.87 Å). The shortest Ba–C distance is 3.24 Å.", "Formation energy: −2.287 eV per atom, from bcc Ba (space group Im-3m), graphite (space group P6_3/mmc) and O₂ molecules.", "Magnetism: no moments survive from a start with parallel spins.", "Band gap (PBE): 4.47 eV, direct, at Γ."]}, "run_times": {"this_calculation": ["PBE single point, 2 runs (20 atoms): 7 s (36 k-points, spin-polarised) and 15 s (120 k-points) on 4 vCPUs (AMD EPYC).", "PBE relaxation (20 atoms, 36 k-points, 7 steps): 14 s on 4 vCPUs (AMD EPYC).", "PBE single point with band energies (20 atoms, 36 k-points, bands at 72 k-points): 7 s on 16 vCPUs (AMD EPYC).", "PBE single point with band energies (20 atoms, 36 k-points, bands at 4 k-points): 9 s on 4 vCPUs (AMD EPYC).", "Together these used 4.9 vCPU-minutes."]}}